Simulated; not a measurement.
{"material": "amorphous Si₅₉Mg₃₆Al₅ oxide", "family": "silicate glasses and oxynitrides", "design": {"base": "Si", "second": "Mg", "second_percent": 36, "third": "Al", "third_percent": 5, "fourth": null, "fourth_percent": 0, "nitrogen": 0}, "nominal_atomic_percent": {"Al": 1.91, "Mg": 13.77, "O": 61.76, "Si": 22.56}, "method": "One cell of this glass, which learned potentials quenched from the melt and DFT then relaxed. One cell's values scatter about the glass's. Springs kept the hot anions from pairing. So fast a quench leaves more disorder than a real glass has, and the composition may really crystallise or unmix. VASP then calculated the cells in r²SCAN+rVV10 at one k-point, without spin. A cell counts as relaxed if no force is over 0.15 eV/Å. A learned potential proposes how the ions follow a strain or a field, and directions in which it slides are pinned. That can leave one cell's modulus a fifth too high. The moduli are Voigt's averages, an upper bound. Neighbours are counted within 1.32 times the cation's usual distance to its three nearest anions, and their means are over the cations. The mean bond length averages each kind of bond's median. The formation energy is from the elements' crystals and molecules, whose runs had their own cutoff and k-meshes, with no correction. The electrons' responses are plain r²SCAN's. The spectrum is of independent electrons on a finer mesh, with the empty bands raised by HSE06's shift. Tauc's line is fitted where α is 30,000 to 200,000 per cm, and no gap is given where it ends well below the cells' lowest transitions. The index is at 633 nm, from ε∞ in a finite field, with that spectrum's dispersion.", "check_against_measurements": {"summary": "Against measurements on dense films and bulk glasses of oxides and oxynitrides, this method's mean error, and its root-mean-square error in a change, were: density 1% low and 5% (45 cases); Young's modulus 18% low and 21% (29 cases); index 1% high and 3% (34 cases); dielectric constant κ 3% low and 37% (76 cases); Tauc gap 13% low and 23% (31 cases, and 1 with no value). Over amorphous materials of all sorts, they were 1% high and 2% for 50 bond lengths, and 1% high and 13% for 53 coordination numbers. No formation energy or thermal conductivity was compared.", "properties": {"density": {"bar": "met", "least_change_taken_as_resolved": "12%"}, "Young's modulus": {"bar": "missed, with an error in a change of 21% (23% among films), against a bar of 11% and 64% for predicting no change", "least_change_taken_as_resolved": "26%"}, "refractive index": {"bar": "missed, with an error in a change of 4.1% among films, against a bar of 3.5% and 19% for predicting no change", "least_change_taken_as_resolved": "7%"}, "dielectric constant κ": {"bar": "missed, with an error in a change of 37% (45% among films), against a bar of 15% and 90% for predicting no change", "least_change_taken_as_resolved": "57%"}, "Tauc gap": {"bar": "missed, with an error in a change of 23%, against a bar of 9% and 39% for predicting no change", "least_change_taken_as_resolved": "26%"}, "mean bond length": {"bar": "missed, with an error in a change of 2.7% among films, against a bar of 2% and 22% for predicting no change", "least_change_taken_as_resolved": "4%"}, "mean coordination number": {"bar": "missed, with an error in a change of 13% (15% among films), against a bar of 10% and 69% for predicting no change", "least_change_taken_as_resolved": "17%"}}}, "atoms_in_the_cell": {"Al": 2, "Mg": 14, "O": 63, "Si": 23}, "density_g_per_cm3": 2.6, "youngs_modulus_gpa": 82.477, "mean_coordination": 4.205, "mean_bond_length_angstrom": 1.792, "formation_energy_ev_per_atom": -2.963, "bulk_modulus_gpa": 56.575, "shear_modulus_gpa": 32.806, "failures": [], "structure_from_the_learned_potential": {"cubic_cell_side_angstrom": 10.966, "positions_angstrom": {"Al": [[3.533, 9.027, 3.929], [10.848, 0.582, 9.623]], "Mg": [[9.801, 9.638, 7.229], [4.148, 10.731, 1.399], [3.717, 3.625, 9.681], [9.991, 7.466, 1.337], [1.525, 1.592, 7.141], [8.631, 9.57, 3.356], [1.973, 8.766, 0.728], [4.742, 8.737, 9.836], [9.137, 5.724, 8.368], [3.86, 8.9, 6.892], [7.7, 1.312, 6.028], [6.471, 4.751, 10.623], [6.277, 8.648, 1.8], [9.681, 2.88, 3.748]], "O": [[0.158, 0.162, 6.613], [8.498, 6.464, 5.108], [5.649, 10.442, 0.222], [7.131, 9.361, 9.01], [4.62, 9.285, 2.627], [3.137, 7.8, 5.272], [8.254, 4.313, 3.558], [2.786, 10.418, 0.066], [5.971, 5.305, 7.106], [1.056, 5.236, 1.493], [7.583, 4.415, 8.99], [7.409, 3.07, 6.683], [3.631, 9.885, 8.601], [0.501, 10.714, 4.077], [3.655, 5.721, 1.544], [6.865, 1.535, 1.441], [1.341, 5.82, 6.092], [9.369, 1.388, 4.863], [10.341, 8.969, 2.513], [2.414, 5.127, 10.316], [7.778, 10.045, 1.625], [10.519, 2.616, 2.13], [4.8, 5.52, 9.997], [1.466, 2.902, 0.332], [5.226, 3.146, 8.266], [3.808, 1.416, 9.462], [0.074, 0.639, 0.373], [2.046, 9.025, 2.827], [7.148, 5.341, 1.339], [3.356, 7.687, 10.821], [2.111, 6.127, 3.642], [7.902, 0.528, 10.213], [8.414, 0.114, 7.509], [1.114, 3.008, 5.846], [2.742, 3.679, 2.934], [3.852, 1.273, 6.871], [4.292, 1.645, 1.995], [5.849, 3.529, 2.778], [8.886, 7.87, 10.523], [1.84, 1.252, 2.285], [9.781, 6.291, 2.744], [7.395, 6.956, 8.506], [5.981, 0.859, 5.238], [6.273, 7.803, 10.899], [7.238, 8.246, 3.516], [0.615, 8.035, 4.747], [4.894, 7.71, 8.05], [1.763, 3.249, 8.499], [3.878, 10.152, 5.293], [1.492, 0.439, 8.878], [10.362, 2.11, 8.889], [3.434, 1.582, 4.406], [0.368, 7.994, 10.861], [6.231, 5.906, 3.852], [6.05, 0.616, 8.251], [6.361, 7.612, 5.984], [10.227, 9.907, 9.239], [10.821, 4.554, 9.999], [10.136, 7.561, 8.278], [10.522, 4.454, 7.481], [5.255, 3.226, 0.134], [10.377, 4.601, 4.787], [9.336, 9.806, 5.223]], "Si": [[7.056, 7.098, 4.606], [6.088, 6.871, 7.425], [9.29, 5.555, 4.012], [6.841, 4.811, 2.793], [0.466, 4.418, 6.053], [4.432, 0.74, 5.373], [1.109, 4.46, 0.076], [10.3, 8.343, 9.674], [2.415, 5.168, 2.427], [0.619, 1.812, 1.311], [10.344, 0.139, 5.208], [3.019, 2.102, 2.962], [7.45, 10.937, 8.754], [5.604, 2.543, 1.518], [6.653, 3.943, 7.732], [2.884, 0.007, 9.522], [4.799, 1.576, 8.171], [3.643, 6.116, 10.902], [0.194, 3.486, 8.723], [7.406, 7.988, 9.811], [1.783, 6.922, 4.993], [0.569, 9.18, 3.547], [7.087, 0.139, 0.632]]}}, "structure_relaxed_by_dft": {"cubic_cell_side_angstrom": 10.937, "positions_angstrom": {"Al": [[3.537, 8.99, 3.93], [10.796, 0.572, 9.588]], "Mg": [[9.774, 9.592, 7.194], [4.148, 10.686, 1.41], [3.707, 3.63, 9.638], [9.946, 7.472, 1.331], [1.545, 1.582, 7.119], [8.612, 9.564, 3.342], [1.959, 8.747, 0.737], [4.735, 8.75, 9.823], [9.11, 5.702, 8.325], [3.855, 8.878, 6.889], [7.689, 1.304, 5.997], [6.453, 4.739, 10.59], [6.274, 8.586, 1.809], [9.644, 2.886, 3.731]], "O": [[0.166, 0.161, 6.615], [8.472, 6.443, 5.123], [5.626, 10.42, 0.197], [7.124, 9.336, 8.986], [4.63, 9.245, 2.63], [3.148, 7.77, 5.278], [8.224, 4.314, 3.547], [2.78, 10.396, 0.079], [5.958, 5.297, 7.065], [1.055, 5.227, 1.491], [7.568, 4.409, 8.957], [7.389, 3.057, 6.645], [3.628, 9.884, 8.578], [0.533, 10.689, 4.088], [3.663, 5.703, 1.53], [6.84, 1.517, 1.451], [1.355, 5.783, 6.088], [9.351, 1.387, 4.841], [10.324, 8.96, 2.511], [2.405, 5.12, 10.285], [7.762, 9.991, 1.6], [10.452, 2.606, 2.102], [4.79, 5.502, 9.949], [1.447, 2.887, 0.325], [5.219, 3.147, 8.242], [3.79, 1.436, 9.441], [0.062, 0.614, 0.367], [2.057, 8.986, 2.83], [7.103, 5.354, 1.342], [3.349, 7.684, 10.79], [2.121, 6.121, 3.633], [7.898, 0.534, 10.185], [8.403, 0.114, 7.477], [1.109, 2.974, 5.809], [2.738, 3.671, 2.933], [3.849, 1.279, 6.849], [4.263, 1.636, 1.978], [5.819, 3.52, 2.778], [8.865, 7.832, 10.493], [1.806, 1.251, 2.286], [9.755, 6.298, 2.745], [7.378, 6.939, 8.479], [5.978, 0.845, 5.206], [6.247, 7.781, 10.874], [7.236, 8.226, 3.517], [0.621, 8.008, 4.756], [4.869, 7.688, 8.058], [1.746, 3.237, 8.463], [3.871, 10.119, 5.288], [1.476, 0.448, 8.864], [10.302, 2.105, 8.88], [3.423, 1.568, 4.392], [0.372, 7.964, 10.835], [6.199, 5.898, 3.866], [6.036, 0.616, 8.238], [6.338, 7.624, 5.985], [10.189, 9.865, 9.205], [10.787, 4.553, 9.963], [10.115, 7.514, 8.246], [10.481, 4.43, 7.445], [5.243, 3.216, 0.127], [10.356, 4.59, 4.764], [9.326, 9.78, 5.202]], "Si": [[7.034, 7.088, 4.615], [6.062, 6.858, 7.416], [9.264, 5.55, 4.007], [6.805, 4.808, 2.796], [0.47, 4.39, 6.029], [4.426, 0.733, 5.355], [1.099, 4.45, 0.074], [10.28, 8.303, 9.642], [2.419, 5.16, 2.418], [0.595, 1.799, 1.299], [10.334, 0.148, 5.202], [2.996, 2.092, 2.953], [7.441, 10.912, 8.724], [5.581, 2.532, 1.517], [6.638, 3.935, 7.695], [2.871, 0.025, 9.508], [4.789, 1.578, 8.154], [3.639, 6.111, 10.86], [0.174, 3.472, 8.695], [7.384, 7.962, 9.788], [1.793, 6.894, 4.996], [0.58, 9.155, 3.554], [7.07, 0.131, 0.623]]}}, "run_times": ["melt and quench on the learned potential PET-MAD-S 1.6 (with VASP's single points, to correct its pressure), 6 runs (102 atoms): 3,084 to 12,856 s each on 4 vCPUs (AMD EPYC, Intel Xeon).", "r²SCAN+rVV10 relaxation in VASP, 6 runs (102 atoms): 203 to 464 s each on 16 vCPUs (AMD EPYC, Intel Xeon).", "r²SCAN response to a field in VASP, 4 runs (102 atoms): 488 to 1,362 s each on 16 vCPUs (AMD EPYC, Intel Xeon).", "r²SCAN+rVV10 force constants in VASP, 4 runs (102 atoms): 345 to 581 s each on 16 vCPUs (AMD EPYC, Intel Xeon).", "r²SCAN+rVV10 elastic constants in VASP, 6 runs (102 atoms): 532 to 1,648 s each on 16 vCPUs (AMD EPYC, Intel Xeon).", "HSE06 levels in VASP, 4 runs (102 atoms): 80 to 133 s each on 16 vCPUs (AMD EPYC, Intel Xeon).", "r²SCAN optical spectrum in VASP, 4 runs (102 atoms): 314 to 429 s each on 16 vCPUs (Intel Xeon)."]}